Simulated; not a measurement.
{"formula": "PbTe", "space_group": "Fm-3m", "property": "the electronic and static permittivities, Born charges and optical vibrations at Γ", "method": {"name": "a repeat of the dielectric response, starting from the crystal as relaxed in r²SCAN+rVV10", "program": "VASP 6.6.1", "run_in": "r²SCAN+rVV10", "the_first_calculation_was_run_in": "r²SCAN+rVV10", "as_run": ["VASP calculated the response to a field from finite fields, and the vibrations at Γ from displacements in r²SCAN+rVV10, for the crystal as our DFT code relaxed it."], "by_quantity": ["birefringence: r²SCAN+rVV10, of the electrons alone, at long wavelengths; in size", "refractive index: r²SCAN+rVV10, of the electrons alone, at long wavelengths"], "the_first_calculation_in_general": "Perturbation theory gives the electronic permittivity and, except in most magnets, the Born charges. Where it can't take the ground state's functional, another stands in. Harmonic vibrations give the ions' part. Against measurements, r²SCAN's electronic permittivity was typically 5% off (HSE06's 2%), at worst 31% high or 66% low, and the top frequency 3%. Across 120 crystals, r²SCAN's static permittivity was typically 4% off below 20, and 21% above. Our DFT code gives the electrons' response and force constants. A repeat uses VASP. Our own scripts take slopes where runs give only forces or Berry phases, impose symmetry and sum rules, find the modes, and apply Gonze and Lee's formulas.", "caveats": ["VASP's response to a field is on a fixed k-mesh, and unlike our DFT code's has no test of its own error."]}, "notes": ["VASP calculated the response to a field from finite fields, and the vibrations at Γ from displacements in r²SCAN+rVV10, for the crystal as our DFT code relaxed it.", "VASP's response to a field is on a fixed k-mesh, and unlike our DFT code's has no test of its own error. We set its finite fields up to 2.5 times as strong as those from which VASP warns of tunnelling."], "structure": {"cell": {"a": 6.492}, "sites": [["Pb", "4a", 0, 0, 0], ["Te", "4b", 0.5, 0.5, 0.5]], "relaxed_in": "r²SCAN+rVV10", "starting_structure": "a measured one from the Crystallography Open Database"}, "values": {"electronic_permittivity": 23.2, "static_permittivity": 252.8, "refractive_index": 4.817, "birefringence": 0, "lowest_optical_vibration_at_Γ_in_cm⁻¹": 36, "highest_vibration_at_Γ_without_the_longitudinal_shift_in_cm⁻¹": 36, "highest_vibration_at_Γ_with_the_longitudinal_shift_in_cm⁻¹": 118}, "notes_on_the_results": {"notes": ["Electronic permittivity ε∞, with the ions held: 23.20. Well below the gap and above the vibrations, the mean gives a refractive index of 4.817.", "Born charges in e, as means over directions: Pb +5.70, Te −5.70.", "Static permittivity, with the ions free and the cell held: 253. The ions' part comes from the vibration at 36 cm⁻¹, whose kinetic energy is 62% Te and 38% Pb.", "Optical vibrations at Γ, without the longitudinal shift, in cm⁻¹: 36* (×3). Those marked * are infrared-active. With the field that a long polar wave brings, the highest frequency in any direction is 118 cm⁻¹."]}, "run_times": {"this_calculation": ["VASP, r²SCAN+rVV10 finite-field permittivity and Born charges with their ground state (2 atoms, 7×7×7 k-mesh): 27 min on 16 vCPUs (Intel Xeon).", "VASP, r²SCAN+rVV10 forces in one displaced cell for Γ phonons, 2 runs (2 atoms, 11×11×11 k-mesh): 48 to 59 s each on 16 vCPUs.", "Together these used 7.8 vCPU-hours."]}}